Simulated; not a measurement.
{"formula": "LaIr2Si", "space_group": "I4_1/amd", "property": "orbital make-up of the electronic states", "method": {"name": "r²SCAN, with Löwdin's projections of the states", "program": "our DFT code", "known_error": "In our tests on 61 crystals, our DFT code and VASP agreed within 0.05 eV on a centre and 1 point on a share nine times in ten, but another choice of orbitals often changes a share by 10 to 60% of itself, and typically moves a centre by 0.1 eV, or by 0.3 for an early metal's d and 0.7 for a metal's p."}, "notes": ["Our DFT code projects the states on free atoms' orbitals, made orthogonal by Löwdin's method, and our own script averages over energy, so counts and shares are approximate.", "A shell's centre is the mean energy of the middle 80% of its filled states, over all its element's atoms, and its marks are the means around their 10% and 90% points. Its count includes its share of the bonds, so a formally empty shell has one too.", "Energies are from the Fermi level, and states are counted down to −12 eV, or −17 for La 5d and Si 3p. A shell may have gaps between its marks, so its centre is a mean and needn't be a level. Weight in a distant band can pull a mark far out, and the centre too.", "Densities of states are of both spins, and are converged to about 5%, except beside narrow peaks and in dips. Those at the Fermi level are averaged over about 0.1 eV, so beside a steep edge they take in its tail.", "The rest of the states lies in shells that aren't named, such as most elements' outer s, or in no orbital, as between the atoms. Most metals' empty p shells aren't projected on, so their neighbours' counts and shares take in part of that weight.", "The d shell of La is wide enough to take in part of the neighbours' states, so its weight in the filled states and at the Fermi level can be too high.", "The f shell of La is empty in the free atom, so its count is mixed in from other states, and its weight in the filled states and at the Fermi level depends much on the projection.", "These states are calculated without spin–orbit coupling, which would split Ir 5d."], "values": {"filled_shells": {"La 5d": {"electrons_per_atom": 2.1, "centre_eV": -3.0, "lower_mark_eV": -6.8, "upper_mark_eV": -0.7}, "La 4f": {"electrons_per_atom": 0.2, "centre_eV": -2.08, "lower_mark_eV": -4.5, "upper_mark_eV": -0.4}, "Ir 5d": {"electrons_per_atom": 8.1, "centre_eV": -3.0, "lower_mark_eV": -5.2, "upper_mark_eV": -1.1}, "Si 3p": {"electrons_per_atom": 2.7, "centre_eV": -4.25, "lower_mark_eV": -6.9, "upper_mark_eV": -1.3}}, "states_at_the_fermi_level_per_eV_per_atom": 0.33, "mean_states_per_eV_per_atom_in_ranges_from_the_fermi_level": {"−1.5 to 0 eV": 0.68, "−0.3 to 0 eV": 0.35, "0 to 0.3 eV": 0.3, "0 to 1.5 eV": 0.55}, "shares_at_the_fermi_level_percent": {"Ir 5d": 41, "La 5d": 22, "Si 3p": 12, "La 4f": 4, "the rest": 21}, "states_at_the_fermi_level_per_eV_per_atom_of_its_element": {"La 5d": 0.29, "La 4f": 0.057, "Ir 5d": 0.28, "Si 3p": 0.17}}, "structure": {"origin_choice": 2, "cell": {"a": 4.142, "c": 35.39}, "sites": [["La", "8e", 0, 0.25, 0.0496], ["Ir", "4a", 0, 0.75, 0.125], ["Ir", "4b", 0, 0.25, 0.375], ["Ir", "8e", 0, 0.25, 0.228], ["Si", "8e", 0, 0.25, 0.1605]], "relaxed_in": "r²SCAN", "starting_structure": "a calculated one, made by putting other elements into a structure from the Materials Project or the Crystallography Open Database and relaxing it with the learned potential PET-OMat"}, "ground_state": {"method": "r²SCAN", "program": "our DFT code", "energy_above_hull_meV_per_atom": 0, "magnetic_order": "none"}, "notes_on_the_results": {"notes": ["Within 1.5 eV of the Fermi level the density of states, per eV and atom and averaged over about 0.1 eV, is highest (1.13) at −1.40 eV. Within 1.5 eV of the Fermi level it is lowest (0.27) at +0.25 eV."]}, "run_times": {"this_property": ["Our DFT code, r²SCAN single point with density of states (16 atoms, 9×9×9 k-mesh, 16×16×16 k-mesh for the density of states): 73 s on 16 vCPUs (AMD EPYC)."]}}